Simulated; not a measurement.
{"formula": "Sc2O3", "space_group": "Ia-3", "property": "point defect", "of": {"defect": "interstitial Mo"}, "method": {"name": "r²SCAN supercell at one k-point, searched from several starting structures in PBEsol, relaxed in VASP, given its energies by single points in our DFT code, corrected for its size, and set against HSE06's band edges, with VASP's changes of energy in a larger supercell of 160 atoms", "program": "VASP 6.6.1 for the supercells' structures, with our DFT code for their energies, our DFT code for the band edges and the permittivity, and pydefect 0.10.1 for the correction", "known_error": "Twenty-nine levels of Ti to Cu, nearly all in tetrahedral semiconductors, were 0.2 eV from measured ones on average, but both in gaps of over 3.5 eV were 0.8 too high; formation energies were 0.5 eV off for Schottky and Frenkel pairs, nearly all in halides, and a like calculation of neutral oxygen vacancies was 0.8 eV off; those tests had no larger supercell and no 4d or 5d guest. All those tests but the oxygen vacancies' had VASP's energies for the supercells, and not our DFT code's. The cells weren't relaxed again in our DFT code, which would usually change the energies only slightly. A capture's relaxation and emission peak are more sensitive to that."}, "notes": ["The remaining notes are on the crystal's structure and ground state.", "The gap in r²SCAN is typically 20 to 30% too narrow, by our tests."], "caution": "Some of these results are doubtful; see the notes after them.", "values": {"host_band_gap_eV": 5.7, "stable_charges": [6, 5, 4, 3, 2, 1, 0], "further_charges_may_be_stable": true, "transition_levels": [{"charges": "+6/+5", "above_valence_band_eV": 1.0, "below_conduction_band_eV": 4.69}, {"charges": "+5/+4", "above_valence_band_eV": 1.37, "below_conduction_band_eV": 4.33}, {"charges": "+4/+3", "above_valence_band_eV": 1.67, "below_conduction_band_eV": 4.03}, {"charges": "+3/+2", "above_valence_band_eV": 2.89, "below_conduction_band_eV": 2.81}, {"charges": "+2/+1", "above_valence_band_eV": 2.9, "below_conduction_band_eV": 2.8}, {"charges": "+1/0", "above_valence_band_eV": 4.12, "below_conduction_band_eV": 1.57}], "formation_energy_with_fermi_level_at_valence_band_top_eV": {"+6": -8.83, "+5": -7.83, "+4": -6.46, "+3": -4.8, "+2": -1.91, "+1": 0.99, "0": 5.11}, "formation_energy_with_fermi_level_in_mid_gap_eV": 3.75, "growth_for_these_energies": {"favours_the_defect": "most", "chemical_potentials_from_elements_at_0_K_eV": {"Mo": 0.0}, "in_equilibrium_with": ["elemental Mo"]}, "unpaired_electrons": {"+6": 0, "+5": 1, "+4": 2, "+3": 3, "+2": 2, "+1": 1, "0": 0}, "capture_of_a_carrier": {"charge_before": 2, "captures": "hole", "zero_phonon_line_eV": 2.89, "relaxation_energy_eV": null, "mean_phonon_energy_meV": null, "huang_rhys_factor": null, "classical_barrier_to_nonradiative_capture_eV": null, "emission_peak_if_radiative_eV": null, "emission_width_at_300_K_eV": null}}, "structure": {"cell": {"a": 9.836}, "sites": [["Sc", "8a", 0, 0, 0], ["Sc", "24d", 0.2859, 0, 0.25], ["O", "48e", 0.0955, 0.1415, 0.6312]], "relaxed_in": "r²SCAN", "starting_structure": "a measured one from the Crystallography Open Database"}, "ground_state": {"method": "r²SCAN", "program": "our DFT code", "energy_above_hull_meV_per_atom": 0, "magnetic_order": "none"}, "notes_on_the_results": {"notes": ["Charges from +6 to 0 were calculated, in a supercell of 80 atoms whose images lie 9.8 Å apart. There, at one mean-value k-point, away from Γ, VASP relaxed 26 defect structures with PBEsol, and then, with r²SCAN, the best at each charge that the defect held. A relaxation stops, often at its first step in the second functional, once it is predicted to gain under 4 meV more in the first or 8 meV in the second, and that gain is counted. One that runs out of steps may have up to 50 meV left. The size correction (after Kumagai and Oba) uses a static permittivity of 15.6.", "Aligned by the mean electrostatic potential, HSE06's valence-band top lies 0.68 eV below r²SCAN's, and its conduction-band bottom 0.57 eV above r²SCAN's, whose gap is 4.45 eV with the supercell's settings. Unless it is said below, a deep level stays put while those edges move, so its depth changes by that edge's shift.", "The formation energies and levels are from single points in our DFT code with r²SCAN, at the same k-point, on the structures that VASP relaxed: the perfect cell's and the defect's at charges of +6, +5, +4, +3, +2, +1 and 0. The elements' energies are our DFT code's too, as the chemical potentials are. The structures, the spins, the orbitals that decide which states count, the changes in the larger supercell and the relaxation that follows a capture are VASP's. So are r²SCAN's own gap and band edges above, and the energy by which the perfect crystal traps a carrier, which therefore compares only roughly with the energies here.", "With r²SCAN, VASP also relaxed the states that are stable or nearly so in a larger supercell, of 160 atoms whose images lie 13.9 Å apart, and corrected them likewise. That changed their energies by −0.07 eV at +6, −0.08 eV at +5, −0.07 eV at +4, −0.06 eV at +3, −0.03 eV at +2, −0.03 eV at +1 and −0.03 eV at 0. The results include those changes, while the structures, the relaxation that follows a capture and any other state's energy are the first cell's. Counting from the valence-band top, the first cell alone gave (+6/+5) at 1.01 eV; (+5/+4) at 1.36 eV; (+4/+3) at 1.65 eV; (+3/+2) at 2.86 eV; (+2/+1) at 2.90 eV; (+1/0) at 4.13 eV.", "At a charge of +4, with two unpaired electrons and 79% of the atoms' spin on one Mo, it has 6 O at 1.97 to 2.12 Å. At a charge of +3, with three unpaired electrons and 79% of the atoms' spin on one Mo, it has 6 O at 2.08 to 2.14 Å. At a charge of +5, with one unpaired electron and 76% of the atoms' spin on one Mo, it has 6 O at 1.90 to 2.08 Å. At a charge of +2, with two unpaired electrons and 80% of the atoms' spin on one Mo, it has 6 O at 2.13 Å. At a charge of +6, it has 6 O at 1.89 to 1.97 Å, and one Sc atom has moved 0.8 Å away from it.", "At a charge of +2 the defect can capture a hole from the valence-band top, which frees 2.89 eV. The energy that the atoms then give to phonons is too sensitive to the small forces that were left on the initial structure, so it isn't given, and nor is what follows from it. Any error in HSE06's gap passes into these energies. Transitions within Mo's own d or f shells weren't calculated. The hole is taken from its band's edge, though by this method it first traps itself in this crystal, by 0.44 eV, which would lower the zero-phonon line by as much.", "Where Mo has a partly filled d or f shell, its levels are less sure, since r²SCAN misplaces such a shell. No run was made at a negative charge, since the search stops where PBEsol shows no level of the defect's own for more electrons, so such a state isn't ruled out. At a charge of +6 the correction for the cell's size is 5.7 eV. It takes the charge as a point, and hasn't been tested here at so high a charge, so what rests on that state is less sure than usual.", "With the Fermi level less than 1.62 eV above the valence-band top its energy is below zero, so it would form until it had pushed the Fermi level back.", "The size correction reaches 5.7 eV in the first supercell, so the energy at a charge of +6, +5, +4 and +3 is less sure. The charge +2 is stable by only 0.01 eV, which is within this method's error, so it may not be stable at all. Its structure at a charge of +1 and 0 isn't described here, and may differ by bonds that are broken or made. Each charge's spin was chosen at a k-point that splits degenerate levels, and in PBEsol unless another came close there, so a higher one may be the true one. Only its likeliest places were calculated, so a lower one may have been missed. Only the nearest neighbours are listed, so longer bonds may be left out. HSE06 often makes so wide a gap too narrow, by a few tenths of an eV or, in the widest, by over 2 eV, so levels may lie further from one edge or both than is given, and one just inside the true gap may be missed. The edges' error also passes into the formation energies of charged states, and of those with a shallow or localised carrier.", "The functionals r²SCAN, HSE06 and DD-RSH-CAM agree that this defect can turn positive (a donor level), and that it is stable at a charge of +6, +5, +4, +3, +2, +1 and 0. A level counts here however deep it is, and needn't dope the crystal. Further charges may be stable in each. Of the levels that can be compared, (+6/+5) differs most: r²SCAN, HSE06 and DD-RSH-CAM put it 18%, 14% and 17% of the way up their gaps, and differ by 4% of the gap. These results aren't independent: each hybrid starts from r²SCAN's structures and spins and tries no other charge, and r²SCAN takes HSE06's band edges. The programs differ too, since r²SCAN's energies are our DFT code's and a hybrid's are VASP's, which can account for part of any disagreement. In r²SCAN, the two programs put this defect's levels up to 0.06 eV apart, or 1.1% of the gap.", "The remaining notes are on the crystal's structure and ground state.", "Only estimates put some other structures of this formula higher, so one may still be lower. They rest partly on a stored DFT result in ABINIT's r²SCAN, shifted by a fit to the scale of our DFT code's r²SCAN, and partly on a structure that a learned potential relaxed, and DFT didn't."]}, "run_times": {"this_property": ["Our DFT code, r²SCAN single point, 9 runs: from 9 s (40 atoms, 3×3×3 k-mesh) to 1.8 min (81 atoms, 1 k-point, spin-polarised, charged cell) on 4 vCPUs, summing to 9.9 min.", "Our DFT code, HSE06 single point with band energies (40 atoms, 3×3×3 k-mesh, bands at 3 k-points): 2.1 min on 16 vCPUs (AMD EPYC).", "Our DFT code, r²SCAN single point with band energies (40 atoms, 4×4×4 k-mesh, bands at 4 k-points): 6 s on 16 vCPUs (AMD EPYC).", "Our DFT code, r²SCAN DFPT Γ-point phonons, permittivity and Born charges with their ground state (40 atoms, 3×3×3 k-mesh, further k-points of its own for the field's response): 77 s on 16 vCPUs (AMD EPYC).", "pydefect, finite-size charge corrections, 40 runs: 2 to 3 s each on 4 vCPUs, summing to 99 s.", "Its runs, timed or not, include those on the perfect crystal, and any on an element, but not those behind its hull of competing phases."]}}